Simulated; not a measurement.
{"subject": "Diffusion of one Re adatom on Mo(110)", "series": ["Adatoms on Mo(110), in which the adatom changes", "Re adatoms on metals' bcc (110) faces, in which the substrate's metal changes"], "substrate": "The cell has Mo₆₄ and one adatom, in 10.89 × 10.89 Å at 109°, and is 22.2 Å high. It was cut from the bcc crystal (a = 3.143 Å in r²SCAN+rVV10), with close-packed rows along x, and its lowest 32 atoms are held. The clean slab was relaxed in each semilocal method, also from one random shake, which found nothing lower by over 0.02 eV. No other reconstruction was tried, whatever the real face does.", "method": {"r²SCAN+rVV10": "Plane-wave PAW in the DFT code, with a cutoff of 450 eV (the middle of a smooth one), 3 × 3 k-points centred on Γ, Gaussian smearing of 0.15 eV extrapolated to zero, and a dipole correction. Sites and saddles were run without spin, unless a test of each found a lower magnetic state. Each site and saddle is converged to 0.03 eV/Å on DFT's own forces, and each saddle's DFT curvature along its path is negative or nearly zero, unless a doubt says otherwise. Forces had an SCF tolerance of 1e-6 eV an atom, which is looser than the default. Each energy had the default, and the program's search for lower electronic states.", "PBEsol": "Converged in the same way at its own lattice constant (-0.4%), with a cutoff of 420 eV. Its points began at r²SCAN+rVV10's, and it had no search of its own for other sites or paths.", "RPBE": "Converged in the same way at its own lattice constant (+1.0%), with a cutoff of 420 eV. Its points began at r²SCAN+rVV10's, and it had no search of its own for other sites or paths.", "search": "The learned potential PET-MAD-S v1.6.0 and then PET-OMAD-S v1.0.0, corrected to this case's 10 r²SCAN+rVV10 points, proposed the structures. From 6 unlike places it found 1 site and traced 2 paths between sites, and 2 exchanges with one surface atom, of which DFT followed the lowest if it came within about 0.6 eV of the hops. Every energy here is DFT's, but which sites a saddle joins, and the stability of each point in other directions, rest on that corrected potential. An exchange that DFT didn't follow can still end far below the adatom's lowest site.", "left_out": "The energies have no zero-point or thermal part, and no spin–orbit coupling. The cell is neutral, and the surface has no defects but those named."}, "known_errors": ["Against 87 measured barriers on flat faces, mostly of metals, r²SCAN+rVV10's median error is 26% (0.08 eV), more often too high than too low, which misses our mark of 20%. Between cases that share an adatom or a substrate and differ by over 0.1 eV, it has the right order in 169 of 186 pairs, with a mean error of 47% of the mean difference. The measurements have errors too, and those of different laboratories sometimes differ severalfold. On the 67 that all three have, the median errors are 25% in r²SCAN+rVV10, 26% in PBEsol and 19% in RPBE.", "Against 26 measured adsorption energies of metal atoms, nearly all on metals, r²SCAN+rVV10's median error is 26% (0.53 eV; always guessing the measured median gives 15%), and it binds too strongly in 21. That misses our mark of 10%.", "A harder search from other starts, begun on another potential, was made for 24 random cases of this sort. It changed none of 31 barriers by over 0.03 eV, and 2 more had a value in only one of the searches. Rearranged structures are only met by chance, and it met one over 0.1 eV below the usual search's lowest in 1 of those cases. In one its lowest site was 1.6 eV (20%) higher.", "In 15 random cases on flat metals, two more layers with a finer k-mesh and more vacuum changed barriers by a mean of 0.01 eV (2% of their mean size) and at most 0.03 eV, and adsorption energies by a mean of 0.04 eV (1% or less of their mean size) and at most 0.14 eV. In 1 case the larger cell gave no barrier. In one more the two cells' lowest sites were unlike structures, 2.8 eV apart.", "In 11 random cases on flat metals, a wider cell changed barriers by a mean of 0.01 eV (3% of their mean size) and at most 0.07 eV, and adsorption energies by a mean of 0.04 eV (1% of their mean size) and at most 0.11 eV. In one more the two cells' lowest sites were unlike structures, 1.1 eV apart."], "meanings": "An adsorption energy is from the clean slab and the free atom, and is negative where the atom binds. A barrier for hopping is the highest saddle on the lowest route that was found from the adatom's lowest site to a copy of it, less that site's energy. A structure counts as rearranged, and not as a site, if an atom of the slab has left its place, or if the adatom lies over 2 Å below where it would touch the slab from above (by covalent radii).", "energies_eV": {"barrier for hopping, in the easiest direction": {"r²SCAN+rVV10": 0.786, "PBEsol": 0.805, "RPBE": 0.752}, "adsorption energy": {"r²SCAN+rVV10": -6.488, "PBEsol": -7.275, "RPBE": -5.847}}, "agreement_between_methods": ["The barrier for hopping spans 0.053 eV among these 3 methods, or 7% of their mean size.", "The adsorption energy spans 1.428 eV among these 3 methods, or 22% of their mean size.", "They agree on the sign of each energy that more than one of them gives."], "rates_per_second": {"about": "At 25, 100, 250 and 400 °C, for crossing one copy of that saddle from the site that its barrier counts from, by transition-state theory with no tunnelling or recrossing. Every method takes r²SCAN+rVV10's prefactors, which treat the adatom alone, on a held slab, as a quantum harmonic oscillator. The prefactors haven't been checked against measurements, and an error of 0.1 eV in a barrier changes a rate 49-fold at 25 °C and 5.6-fold at 400 °C.", "hopping, in the easiest direction": {"prefactor": "1.4e12, 1.4e12, 1.4e12, 1.4e12 (from vibrations of 1.4, 3.3 and 5.6 THz at the site, and 3.3 and 5.7 THz across the saddle)", "r²SCAN+rVV10": "7.4e-2, 3.5e1, 3.8e4, 1.9e6", "PBEsol": "3.5e-2, 1.9e1, 2.5e4, 1.3e6", "RPBE": "2.8e-1, 1.0e2, 8.1e4, 3.3e6", "fastest_over_slowest": "7.9, 5.2, 3.2, 2.5"}}, "routes_in_r²SCAN+rVV10": {"barrier for hopping, in the easiest direction": "Routes of this height span the whole plane. On the corrected potential one of them has 1 move, of 2.7 Å, and advances by (-0.9, 2.6) Å."}, "sites_and_saddles_in_r²SCAN+rVV10": {"lowest site": {"place": "a long bridge (the lattice's own site)", "nearest_neighbours_A": "2 Mo at 2.37, 2 Mo at 2.75", "height_over_the_clean_slab's_outermost_atom_A": 1.77, "most_displaced_atom_of_the_slab": "Mo, by 0.12 Å", "adatom's_Bader_charge_e": -0.56, "adatom's_Hirshfeld_moment_muB": 0.0, "change_in_the_work_function_eV": -0.33, "atoms_around_the_adatom_A": "Re 0.00 0.00 0.00; Mo -0.93 -1.31 -1.74; Mo 0.93 1.31 -1.74; Mo -1.79 1.27 -1.66; Mo 1.79 -1.27 -1.66; Mo 0.00 0.00 -3.92"}, "saddle of the hop": {"energy_over_the_lowest_site_eV": 0.786, "place": "a short bridge", "nearest_neighbours_A": "2 Mo at 2.32", "height_over_the_clean_slab's_outermost_atom_A": 1.79, "most_displaced_atom_of_the_slab": "Mo, by 0.13 Å", "adatom's_Bader_charge_e": -0.53, "adatom's_Hirshfeld_moment_muB": 0.0, "change_in_the_work_function_eV": -0.29, "adatom's_rough_share_of_the_motion_along_the_path": 0.93, "atoms_around_the_adatom_A": "Re 0.00 0.00 0.00; Mo 1.48 0.00 -1.78; Mo -1.48 0.00 -1.78; Mo 0.42 2.49 -1.69; Mo -0.42 -2.49 -1.69; Mo 2.31 -2.58 -1.75; Mo -2.31 2.58 -1.75; Mo -0.44 1.29 -3.92; Mo 0.44 -1.29 -3.92"}}, "clean_surface": {"work_function_eV": {"r²SCAN+rVV10": 4.75, "PBEsol": 4.72, "RPBE": 4.43}, "top_layer's_d_band_centre_from_the_Fermi_level_eV": {"r²SCAN+rVV10": {"Mo": -0.22}}}, "free_atom": {"moment_muB": {"r²SCAN+rVV10": 5.0, "PBEsol": 5.0, "RPBE": 5.0}}, "run_times": ["r²SCAN+rVV10 relaxation of a bulk metal in the DFT code (1 atoms): 9 s on 8 vCPUs (AMD EPYC).", "r²SCAN+rVV10 relaxation of a clean slab (64 atoms): 388 s on 16 vCPUs (AMD EPYC).", "search for sites and paths on the learned potential PET-MAD-S v1.6.0 (65 atoms): 145 s on 8 vCPUs (AMD EPYC).", "r²SCAN+rVV10 single points that steer the search in the DFT code, 3 runs (65 atoms): 76 to 214 s each on 16 vCPUs (AMD EPYC, AMD EPYC 9755, Intel Xeon 6975P-C).", "search for sites and paths on the learned potential PET-OMAD-S v1.0.0, corrected to the DFT points so far, 3 runs (65 atoms): 85 to 160 s each on 8 vCPUs (AMD EPYC).", "r²SCAN+rVV10 points that settle a minimum, and its search for lower states, in the DFT code (65 atoms): 1,278 s on 16 vCPUs (Intel Xeon).", "r²SCAN+rVV10 points that settle a saddle, and its search for lower states, in the DFT code (65 atoms): 766 s on 16 vCPUs (Intel Xeon).", "r²SCAN+rVV10 single point of a clean slab, with the search for lower states, in the DFT code (64 atoms): 391 s on 16 vCPUs (AMD EPYC).", "r²SCAN+rVV10 states of a free atom in the DFT code (1 atoms): 34 s on 8 vCPUs (AMD EPYC).", "r²SCAN+rVV10 single points for the adatom's vibrations in the DFT code, 2 runs (65 atoms): 319 to 427 s each on 16 vCPUs (AMD EPYC 9755).", "PBEsol relaxation of a bulk metal in the DFT code (1 atoms): 7 s on 8 vCPUs (AMD EPYC).", "PBEsol relaxation of a clean slab, 2 runs (64 atoms): 19 to 195 s each on 16 vCPUs (AMD EPYC).", "PBEsol single point of a clean slab, with the search for lower states, in the DFT code (64 atoms): 199 s on 16 vCPUs (AMD EPYC).", "PBEsol states of a free atom in the DFT code (1 atoms): 11 s on 8 vCPUs (AMD EPYC).", "PBEsol points that settle a minimum, and its search for lower states, in the DFT code (65 atoms): 240 s on 16 vCPUs (Intel Xeon).", "PBEsol points that settle a saddle, and its search for lower states, in the DFT code (65 atoms): 492 s on 16 vCPUs (Intel Xeon).", "RPBE relaxation of a bulk metal in the DFT code (1 atoms): 7 s on 8 vCPUs (AMD EPYC).", "RPBE relaxation of a clean slab, 2 runs (64 atoms): 21 to 323 s each on 16 vCPUs (AMD EPYC).", "RPBE single point of a clean slab, with the search for lower states, in the DFT code (64 atoms): 215 s on 16 vCPUs (AMD EPYC).", "RPBE states of a free atom in the DFT code (1 atoms): 10 s on 8 vCPUs (AMD EPYC).", "RPBE points that settle a minimum, and its search for lower states, in the DFT code (65 atoms): 873 s on 16 vCPUs (Intel Xeon).", "RPBE points that settle a saddle, and its search for lower states, in the DFT code (65 atoms): 911 s on 16 vCPUs (Intel Xeon)."]}